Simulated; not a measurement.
{"material": "amorphous SiO₂/largely crystalline HfO₂ with an oxide layer of 50% Al and 50% Mg, at 3.6×10¹⁴ cations/cm²", "family": "thinner and thicker dipole layers between amorphous silica and largely crystalline hafnia", "design": {"dopant": "Mg", "codopant": "Al", "share": 50, "cations": 4}, "added_cations_1e14_per_cm2": {"Al": 1.81, "Mg": 1.81}, "method": "Learned potentials made this structure. NEP89 quenched the two films, and PET-MAD relaxed them, and then, with every mass set to 25 u, melted the middle of the stack at 5000 K, held it at 3200 K for 4.5 ps, cooled it to 1400 K in 9 ps and then to 100 K, and relaxed it. r²SCAN at 500 eV (PAW, Γ point, dipole correction) then relaxed it for up to 12 steps, towards 0.12 eV/Å. Atoms tagged 0 stayed where the potentials put them, and those tagged 2 moved as one body. The undoped stacks' and crystalline oxides' values were calculated beforehand in the DFT code, with the same PAW files. A threshold shift is the vacuum step of a blank, which is the same stack with a layer of HfO₂, less this stack's. The blank's layer has as many cations as this one. What HSE06 adds to the blank is taken from a blank with eight. No cell was tested for whether bonds still join the silica to the hafnia.", "check_against_measurements": "At this dose the method failed its check. With La, Al and Y, mean shifts from the blank were 0.165 V off, where predicting no shift gives 0.166, though the three came out in the measured order. From the stack with no layer, which wasn't the check's zero, they were 0.05 V off. The measured values were interpolated or scaled from other doses, and the other elements and quantities are unchecked at this one. Measured with Al alone, in other stacks: +40 mV for each 10¹⁴/cm² (Suarez-Segovia et al., IEEE Electron Device Letters), and +0.12 V for 0.56 nm of its oxide (Zheng et al., IEEE Transactions on Electron Devices, 2022). Measured with Mg alone, in other stacks: −0.2 V (Ritzenthaler et al., ICICDT 2015) and −0.5 V (Sato et al., VLSI Symposium 2008), both at unknown doses.", "limits": "There is no silicon channel, gate metal or fixed charge, and the layer was put at the interface by hand. The potentials have no explicit long-range electrostatics. PET-MAD's energies favour large dipoles more than r²SCAN's do, so it probably exaggerates differences between layers. The slab's free faces can set its gap. The melt's height is fixed by an assumed volume for each oxide, which the added thickness mostly repeats.", "note": "This is one small glass. Its step scatters from glass to glass by 0.6 to 1.2 V, depending on the layer, so only the mean of many is a prediction. A state's shares are as the DFT code divides it among the atoms, and another division would give other shares.", "zero_of_the_shifts": "The blank only adds HfO₂ to HfO₂, which should shift nothing, yet its vacuum step lies 0.21 ± 0.05 V from that of the stack with no layer, for an unknown cause. So the zero of these shifts is unsure by about that much, and those from the blank were mostly more negative than the measured ones. This layer's mean shift is negative from the blank and positive from the stack with no layer, so the calculation doesn't show which way it moves a threshold.", "threshold_shift_of_all_cells_V": {"mean": -0.054, "standard_error": 0.075, "cells": 126, "mean_from_the_stack_with_no_layer": 0.156}, "r2SCAN": {"vacuum_step_hafnia_less_silica_eV": -0.714, "slab_gap_eV": 4.389, "highest_filled_state_shares": {"O": 0.95, "Si": 0.0, "Hf": 0.05, "Mg": 0.0, "Al": 0.0}, "lowest_empty_state_shares": {"O": 0.52, "Si": 0.08, "Hf": 0.37, "Mg": 0.03, "Al": 0.0}, "threshold_shift_V": -0.657, "largest_force_left_eV_per_angstrom": 0.103, "dopants": {"Al": {"effective_coordination_number": 3.95, "oxygen_bond_angstrom": 1.769, "share_of_its_oxygens_on_Si": 0.38, "share_of_its_oxygens_on_Hf": 0.75}, "Mg": {"effective_coordination_number": 3.41, "oxygen_bond_angstrom": 1.959, "share_of_its_oxygens_on_Si": 0.83, "share_of_its_oxygens_on_Hf": 0.33}}, "Si_O_Si_bridges": 43, "oxygens_on_one_Si": 10, "O_O_bonds": 0}, "structure_from_the_learned_potentials": {"cell_angstrom": [10.5, 10.5, 27.0], "elements": "O O O O O O O O O Si O O Si Si O Si Si Si O O O O O O O Si O O O O O Si O O O O O O O O O O Si Si Si O Si O O O Si O O O Si Si O O Si Si Si O Si O Si Si O O Si O Si Si O Hf O O O O O O O Hf Hf O O O Hf Hf O Hf O O O Hf Hf O Hf O O O Hf O O O O O O Hf O O O O Hf O O Hf O Hf Hf O O O O Hf O Hf O O O O O Hf O Hf Hf O Hf Hf O Hf O Hf O O Mg Al O O Mg O Al O O", "tags": "100100010010101110101101110110001101111000110010000000101110111110110000222121121221112121122211111112121211212221111122122112111222221221222122111111111", "positions_angstrom": [[1.819, 4.189, 12.202], [7.977, 2.748, 6.674], [0.426, 9.484, 7.256], [1.906, 1.45, 12.818], [2.584, 2.646, 5.546], [4.185, 0.449, 6.008], [9.515, 9.741, 5.07], [1.663, 5.479, 9.716], [2.039, 4.202, 7.573], [7.746, 1.691, 7.869], [0.317, 9.821, 11.818], [6.371, 1.012, 7.413], [3.211, 1.758, 9.058], [0.568, 9.525, 5.63], [8.428, 3.604, 14.342], [5.115, 4.531, 9.217], [1.97, 8.055, 14.422], [9.56, 9.828, 8.044], [6.223, 10.024, 10.204], [1.297, 8.131, 5.132], [8.564, 6.087, 9.968], [3.866, 0.344, 9.567], [8.597, 4.931, 5.432], [8.762, 8.087, 11.738], [7.453, 1.904, 9.484], [1.686, 5.633, 11.328], [0.085, 3.268, 6.044], [8.302, 5.767, 12.596], [5.198, 5.362, 10.645], [8.351, 9.051, 7.288], [9.152, 0.88, 7.874], [5.559, 10.349, 6.666], [4.425, 2.993, 9.005], [3.085, 8.835, 13.626], [2.138, 6.81, 7.308], [2.312, 2.317, 10.305], [9.617, 9.306, 9.552], [6.091, 1.573, 11.755], [1.682, 6.508, 13.998], [9.245, 4.48, 8.016], [2.243, 1.184, 7.699], [7.773, 6.522, 7.384], [9.138, 6.509, 11.421], [4.571, 6.818, 11.118], [9.147, 3.828, 6.508], [1.614, 5.299, 5.25], [5.509, 2.63, 12.847], [8.038, 7.598, 5.047], [1.598, 0.23, 5.297], [6.657, 4.666, 8.643], [1.607, 3.85, 6.054], [4.051, 5.562, 8.566], [10.165, 6.702, 6.412], [6.602, 9.758, 5.526], [7.044, 0.852, 10.677], [1.216, 6.734, 5.973], [0.217, 6.252, 11.61], [5.527, 7.422, 12.252], [4.867, 9.548, 9.448], [2.69, 1.112, 6.129], [7.523, 4.707, 13.635], [3.044, 6.47, 11.634], [9.429, 9.52, 11.15], [4.374, 8.128, 10.085], [2.462, 2.617, 11.912], [8.066, 5.465, 8.564], [6.386, 3.98, 12.74], [8.352, 0.223, 11.387], [8.619, 6.443, 6.011], [5.19, 9.317, 7.897], [2.451, 5.576, 8.321], [8.099, 9.102, 5.677], [5.554, 4.016, 20.136], [4.084, 7.517, 21.523], [2.788, 2.27, 21.898], [1.579, 5.872, 18.268], [5.23, 9.266, 21.949], [9.35, 5.36, 17.687], [6.917, 2.158, 18.361], [8.083, 4.018, 19.946], [5.579, 2.017, 14.313], [6.67, 5.766, 20.427], [1.42, 2.27, 20.423], [4.121, 2.389, 17.995], [10.174, 7.365, 16.562], [0.719, 9.167, 14.429], [1.421, 9.268, 20.421], [0.438, 9.359, 16.598], [10.482, 2.266, 21.95], [2.814, 0.706, 17.803], [6.91, 5.839, 18.264], [2.789, 9.271, 21.896], [2.787, 5.773, 21.897], [4.084, 0.516, 21.526], [7.9, 3.924, 17.838], [1.607, 2.346, 18.318], [8.302, 0.477, 17.852], [4.251, 5.871, 14.953], [9.055, 2.468, 16.974], [6.91, 5.84, 14.607], [5.736, 6.039, 16.383], [2.834, 7.518, 19.939], [9.344, 0.023, 16.132], [5.229, 5.766, 21.949], [4.071, 5.569, 17.673], [8.038, 5.769, 21.902], [6.268, 9.049, 14.334], [2.742, 4.837, 14.488], [0.304, 4.019, 20.137], [2.157, 7.928, 16.084], [0.305, 7.519, 20.136], [10.482, 9.268, 21.949], [9.335, 7.518, 21.529], [7.008, 0.82, 16.131], [3.578, 3.356, 15.756], [2.8, 3.918, 17.662], [9.909, 1.143, 13.801], [6.013, 9.392, 16.276], [4.083, 4.016, 21.527], [8.084, 0.518, 19.944], [1.591, 0.46, 16.35], [8.04, 2.27, 21.904], [8.085, 7.517, 19.944], [8.692, 1.741, 15.099], [7.23, 7.615, 16.365], [6.671, 2.268, 20.429], [4.486, 0.234, 16.643], [1.927, 9.234, 18.285], [4.777, 7.916, 16.969], [2.834, 0.519, 19.94], [5.556, 0.518, 20.136], [9.336, 0.517, 21.527], [0.305, 0.518, 20.132], [1.419, 5.77, 20.423], [3.058, 7.391, 17.817], [5.23, 2.267, 21.953], [6.672, 9.268, 20.426], [5.312, 2.209, 16.351], [5.558, 7.517, 20.135], [9.334, 4.018, 21.53], [8.039, 9.271, 21.901], [8.518, 7.412, 17.837], [2.831, 4.019, 19.942], [10.481, 5.768, 21.951], [4.817, 9.01, 13.131], [0.739, 0.163, 13.286], [3.975, 3.016, 12.423], [6.356, 3.995, 16.502], [7.103, 7.47, 13.468], [1.449, 4.694, 16.059], [0.37, 5.79, 16.936], [9.525, 9.24, 18.2], [6.921, 9.475, 18.187]]}, "structure_after_r2SCAN": {"cell_angstrom": [10.5, 10.5, 27.0], "elements": "O O O O O O O O O Si O O Si Si O Si Si Si O O O O O O O Si O O O O O Si O O O O O O O O O O Si Si Si O Si O O O Si O O O Si Si O O Si Si Si O Si O Si Si O O Si O Si Si O Hf O O O O O O O Hf Hf O O O Hf Hf O Hf O O O Hf Hf O Hf O O O Hf O O O O O O Hf O O O O Hf O O Hf O Hf Hf O O O O Hf O Hf O O O O O Hf O Hf Hf O Hf Hf O Hf O Hf O O Mg Al O O Mg O Al O O", "tags": "100100010010101110101101110110001101111000110010000000101110111110110000222121121221112121122211111112121211212221111122122112111222221221222122111111111", "positions_angstrom": [[1.8, 4.281, 12.161], [7.977, 2.748, 6.674], [0.426, 9.484, 7.256], [1.96, 1.573, 12.794], [2.584, 2.646, 5.546], [4.185, 0.449, 6.008], [9.515, 9.741, 5.07], [1.66, 5.524, 9.705], [2.039, 4.202, 7.573], [7.746, 1.691, 7.869], [0.336, 9.963, 11.761], [6.371, 1.012, 7.413], [3.21, 1.791, 9.051], [0.568, 9.525, 5.63], [8.442, 3.843, 14.33], [5.121, 4.55, 9.226], [1.948, 8.258, 14.313], [9.56, 9.828, 8.044], [6.198, 10.081, 10.216], [1.297, 8.131, 5.132], [8.576, 6.152, 9.934], [3.859, 0.378, 9.557], [8.597, 4.931, 5.432], [8.774, 8.186, 11.722], [7.444, 1.944, 9.464], [1.688, 5.724, 11.306], [0.085, 3.268, 6.044], [8.342, 5.871, 12.539], [5.226, 5.425, 10.625], [8.351, 9.051, 7.288], [9.152, 0.88, 7.874], [5.559, 10.349, 6.666], [4.439, 3.01, 9.0], [3.038, 9.026, 13.467], [2.138, 6.81, 7.308], [2.3, 2.385, 10.268], [9.633, 9.308, 9.544], [6.118, 1.675, 11.742], [1.647, 6.713, 13.905], [9.245, 4.48, 8.016], [2.243, 1.184, 7.699], [7.773, 6.522, 7.384], [9.157, 6.613, 11.373], [4.594, 6.874, 11.102], [9.147, 3.828, 6.508], [1.614, 5.299, 5.25], [5.52, 2.771, 12.786], [8.038, 7.598, 5.047], [1.598, 0.23, 5.297], [6.657, 4.666, 8.643], [1.607, 3.85, 6.054], [4.051, 5.562, 8.566], [10.165, 6.702, 6.412], [6.602, 9.758, 5.526], [7.032, 0.912, 10.668], [1.216, 6.734, 5.973], [0.242, 6.401, 11.549], [5.547, 7.517, 12.214], [4.858, 9.585, 9.443], [2.69, 1.112, 6.129], [7.512, 4.889, 13.58], [3.075, 6.502, 11.627], [9.449, 9.611, 11.127], [4.352, 8.171, 10.068], [2.478, 2.733, 11.865], [8.066, 5.465, 8.564], [6.407, 4.116, 12.685], [8.352, 0.287, 11.346], [8.619, 6.443, 6.011], [5.19, 9.317, 7.897], [2.451, 5.576, 8.321], [8.099, 9.102, 5.677], [5.576, 4.311, 20.014], [4.106, 7.812, 21.401], [2.811, 2.564, 21.776], [1.594, 6.164, 18.152], [5.253, 9.561, 21.827], [9.365, 5.629, 17.541], [6.914, 2.436, 18.225], [8.106, 4.313, 19.824], [5.56, 2.207, 14.265], [6.693, 6.061, 20.305], [1.442, 2.564, 20.302], [4.137, 2.674, 17.903], [10.196, 7.646, 16.468], [0.699, 9.37, 14.35], [1.443, 9.563, 20.299], [0.478, 9.621, 16.509], [10.504, 2.561, 21.828], [2.829, 0.989, 17.675], [6.94, 6.138, 18.14], [2.812, 9.566, 21.774], [2.81, 6.067, 21.775], [4.106, 0.811, 21.404], [7.928, 4.199, 17.716], [1.622, 2.629, 18.193], [8.34, 0.747, 17.746], [4.232, 6.148, 14.867], [9.076, 2.707, 16.891], [6.889, 6.059, 14.499], [5.75, 6.314, 16.278], [2.856, 7.813, 19.817], [9.388, 0.278, 16.031], [5.251, 6.06, 21.827], [4.094, 5.849, 17.571], [8.061, 6.064, 21.781], [6.255, 9.293, 14.206], [2.758, 5.067, 14.406], [0.326, 4.314, 20.015], [2.184, 8.161, 15.967], [0.327, 7.814, 20.014], [10.505, 9.563, 21.827], [9.357, 7.813, 21.407], [7.05, 1.066, 16.023], [3.608, 3.626, 15.668], [2.814, 4.2, 17.565], [9.914, 1.362, 13.654], [6.034, 9.662, 16.153], [4.105, 4.31, 21.405], [8.107, 0.813, 19.822], [1.632, 0.719, 16.201], [8.063, 2.565, 21.782], [8.108, 7.812, 19.823], [8.735, 1.956, 15.0], [7.27, 7.89, 16.21], [6.694, 2.563, 20.307], [4.527, 0.504, 16.575], [1.957, 9.52, 18.16], [4.804, 8.192, 16.859], [2.856, 0.813, 19.818], [5.578, 0.813, 20.015], [9.359, 0.811, 21.405], [0.328, 0.813, 20.011], [1.442, 6.064, 20.301], [3.09, 7.662, 17.706], [5.253, 2.562, 21.831], [6.694, 9.562, 20.304], [5.354, 2.474, 16.3], [5.58, 7.812, 20.014], [9.356, 4.312, 21.408], [8.062, 9.565, 21.78], [8.525, 7.705, 17.715], [2.854, 4.313, 19.82], [10.504, 6.063, 21.829], [4.796, 9.13, 13.025], [0.744, 0.34, 13.218], [4.007, 3.144, 12.288], [6.373, 4.277, 16.406], [7.148, 7.698, 13.399], [1.47, 4.957, 15.968], [0.393, 6.072, 16.819], [9.562, 9.524, 18.107], [6.963, 9.722, 18.059]]}, "run_times": ["melt and quench of 2 cells with the learned potential PET-MAD, 64 runs (153 atoms): 1,910 to 5,342 s each on 4 vCPUs (AMD EPYC, Intel Xeon).", "r²SCAN relaxation, 128 runs (153 atoms): 105 to 599 s each on 16 vCPUs (AMD EPYC, Intel Xeon).", "HSE06 single point, 3 runs (153 atoms): 315 to 392 s each on 16 vCPUs (AMD EPYC)."]}